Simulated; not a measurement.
{"formula": "EuMgSi", "space_group": "Pnma", "property": "relaxed structure and formation energy", "method": {"name": "r²SCAN", "program": "dft", "known_error": "On alloys and other crystals with few anions or none in our tests, it missed measured formation enthalpies by 0.05 eV per atom and volumes by 1.5% on average. Its competing phases and elements may have used one too. Put on one zero, their energies agreed within 0.13 meV per atom in nine of ten, but about one magnetic run in fifty ended in another state."}, "notes": ["A learned potential took the relaxation's first steps, and DFT finished it. No distortion of lower symmetry was looked for, except any that an order of spins or orbitals brings, so the crystal may be unstable against one.", "The hull is built from a list of measured and predicted phases of these elements, in the same method. Most of those were relaxed by a learned potential and then loosely by DFT, which in a few left the potential's cell as it was.", "The states at the Fermi level are averaged over about 0.1 eV.", "r²SCAN puts Eu's filled 4f levels too high, which narrows the gap of a compound of divalent Eu or closes it, and its volume can be 5% too small.", "r²SCAN can choose the wrong magnetic order in a metal."], "structure": {"cell": {"a": 7.571, "b": 4.487, "c": 8.391}, "sites": [["Eu", "4c", 0.017, 0.25, 0.1834], ["Mg", "4c", 0.1459, 0.25, 0.5646], ["Si", "4c", 0.2761, 0.25, 0.8887]], "relaxed_in": "r²SCAN", "before_relaxation": {"source": "a calculated one from the Materials Project", "space_group": "Pnma", "cell": {"a": 7.596, "b": 4.505, "c": 8.372}, "sites": [["Eu", "4c", 0.016, 0.25, 0.1834], ["Mg", "4c", 0.1447, 0.25, 0.5643], ["Si", "4c", 0.2769, 0.25, 0.8894]]}}, "values": {"formation_energy_eV_per_atom": -0.514, "energy_above_hull_meV_per_atom": 0, "cohesive_energy_eV_per_atom": 3.37, "band_gap_eV": 0.0, "states_at_fermi_level_per_eV_per_atom": 0.43, "unenhanced_sommerfeld_coefficient_mJ_per_K2_per_mol_of_atoms": 1.02, "density_g_per_cm3": 4.76, "volume_Å3_per_atom": 23.75, "magnetic_order": "ferromagnetic", "kind_of_order_is_decided_in_this_method": true, "net_moment_μB_per_formula_unit": 7.0, "dimensions_of_bonding": 3, "is_polar": false, "nearest_neighbours_Å": {"Mg–Si": 2.75, "Eu–Si": 3.16}, "neighbours": {"Eu": "5 Si (1 at 3.16, 2 at 3.21 and 2 at 3.23 Å), 6 Mg at 3.32 to 3.54 Å and 2 Eu at 3.82 Å", "Mg": "4 Si (2 at 2.75, 1 at 2.83 and 1 at 2.89 Å), 6 Eu at 3.32 to 3.54 Å and 2 Mg at 3.33 Å", "Si": "4 Mg (2 at 2.75, 1 at 2.83 and 1 at 2.89 Å) and 5 Eu (1 at 3.16, 2 at 3.21 and 2 at 3.23 Å)"}, "lowest_mixture_of_other_formulas": [{"formula": "Eu3Mg4Si4", "space_group": "Immm", "share_of_atoms": 0.506, "formation_energy_eV_per_atom": -0.477, "structure_is_by_analogy": true}, {"formula": "Eu11Mg2Si10", "space_group": "C2/m", "share_of_atoms": 0.343, "formation_energy_eV_per_atom": -0.612, "structure_is_by_analogy": true}, {"formula": "Eu6Mg23", "space_group": "Fm-3m", "share_of_atoms": 0.15, "formation_energy_eV_per_atom": -0.092, "structure_is_by_analogy": true}], "energy_above_that_mixture_meV_per_atom": -49}, "measured": ["The measured magnetic order is antiferromagnetic, at 5.5 K, by neutron diffraction, on a powder (Niehaus et al., Journal of Materials Chemistry C, 2015).", "The measured Néel temperature is 14.3 K, by magnetic susceptibility, on a polycrystal (Niehaus et al., Journal of Materials Chemistry C, 2015).", "The measured Weiss temperature is 14.5 K, by magnetic susceptibility, on a polycrystal (Niehaus et al., Journal of Materials Chemistry C, 2015).", "The measured effective moment of the f ion is 7.97 μB, fitted from 50 to 300 K, by magnetic susceptibility, on a polycrystal (Niehaus et al., Journal of Materials Chemistry C, 2015).", "A real order can be non-collinear, or repeat over a longer distance than any of the few arrangements that are calculated.", "Measured: saturation moment per atom 2.3 μB (powder, 3 K, vibrating sample magnetometry)."], "notes_on_the_results": {"notes": ["The formation energy is relative to distorted bcc Eu (antiferromagnetic in r²SCAN), hcp Mg and diamond Si.", "Another structure of this formula, one built by analogy with a form of BaMgSi, in space group P4/nmm, lies 12 meV per atom above the crystal.", "The relaxed crystal is itself among the listed phases, one from the Materials Project, and the Materials Project or the COD lists a sample in its space group."]}, "run_times": {"relaxation_and_ground_state": ["r²SCAN single point (12 atoms, 45 k-points, spin-polarised): 13 s on 4 vCPUs (AMD EPYC).", "r²SCAN single point, 18 runs (spin-polarised): from 11 s (12 atoms, 180 k-points, light settings) to 96 s (24 atoms, 192 k-points) on 16 vCPUs (AMD EPYC), summing to 8.4 min.", "r²SCAN relaxation, 3 runs (spin-polarised): from 22 s (12 atoms, 144 k-points, 5 steps) to 72 s (24 atoms, 192 k-points, 4 steps) on 16 vCPUs (AMD EPYC), summing to 2.3 min.", "r²SCAN single point with band energies, 3 runs (12 atoms, 384 k-points, spin-polarised): from 22 s (bands at 4 k-points) to 32 s (bands at 170 k-points) on 16 vCPUs (AMD EPYC), summing to 83 s.", "Together these used 3.3 vCPU-hours."]}}